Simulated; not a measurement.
{"formula": "RbCuUTe3", "space_group": "Cmcm", "property": "electric field gradients and quadrupole couplings", "method": {"name": "r²SCAN+rVV10", "program": "dft", "known_error": "In our tests on 74 crystals, none a known magnet or with a U, 83 quadrupole couplings lay typically 10% from the measured ones, but small ones can be far off, and in four salts with nearly degenerate d orbitals Fe's Mössbauer splittings were mostly 1.6 to 3 times too large."}, "notes": ["The gradients are for atoms at rest. Vzz is the tensor's principal value of largest size. A coupling is the size of eQVzz/h, for the isotope's tabulated quadrupole moment Q (Stone, IAEA, INDC(NDS)-0833, 2021). A site's number counts its element's sites in the structure's order.", "Spin–orbit coupling is left out, which can move the gradients at and beside U and Te. In our tests it moved some heavy elements' by next to nothing, and Bi's in Bi₂Se₃ by over half.", "The gradients are those of the magnetic state, whose order, uneven filling of the orbitals or slight distortion can give a site a gradient or an asymmetry that the structure's symmetry forbids. Where it makes a site's atoms differ, the largest is given. An NQR line leaves out the hyperfine field of that order, which would split it.", "The remaining notes are on the crystal's structure and ground state.", "A partly filled 5f shell has several states in r²SCAN, and a calculation can end in one that is up to 0.1 eV per atom above the lowest, with another gap and another ranking of the magnetic orders.", "The ground state's moments on uranium are the spins alone, without the orbital moments that spin–orbit coupling brings. The real moments on uranium, and their order, may be quite different, or they may vanish.", "With moments on an open 5f shell, the gap in r²SCAN+rVV10 was typically one to two thirds of HSE06's in our tests, both without spin–orbit coupling, which may narrow them.", "r²SCAN+rVV10 can choose the wrong magnetic order, or give one to a crystal that really has none."], "caution": "The crystal's structure or ground state is in some doubt; see the notes after the results.", "values": {"sites": {"Rb": {"Vzz_1e21_V_per_m2": -0.98, "asymmetry": 0.41, "isotope": "87Rb", "quadrupole_coupling_size_MHz": 3.16, "highest_NQR_line_MHz": 1.62}, "Cu": {"Vzz_1e21_V_per_m2": -0.45, "asymmetry": 0.03, "Vzz_axis": "along a", "isotope": "63Cu", "quadrupole_coupling_size_MHz": 2.37, "highest_NQR_line_MHz": 1.19}, "U": {"Vzz_1e21_V_per_m2": null}, "Te1": {"Vzz_1e21_V_per_m2": 14.9, "asymmetry": 0.71}, "Te2": {"Vzz_1e21_V_per_m2": 16.1, "asymmetry": 0.23}}}, "structure": {"cell": {"a": 4.335, "b": 15.924, "c": 11.436}, "sites": [["Rb", "4c", 0, 0.2558, 0.25], ["Cu", "4c", 0, 0.5346, 0.25], ["U", "4a", 0, 0, 0], ["Te", "4c", 0, 0.9376, 0.25], ["Te", "8f", 0, 0.3709, 0.5635]], "relaxed_in": "r²SCAN+rVV10", "starting_structure": "a calculated one from the Open Quantum Materials Database"}, "ground_state": {"method": "r²SCAN+rVV10", "program": "dft", "energy_above_hull_meV_per_atom": 0, "magnetic_order": "antiferromagnetic"}, "notes_on_the_results": {"notes": ["In 10²¹ V/m², Vzz comes out as +8.82 (asymmetry 0.43) at U. That isn't given as a value, since the f shell may be partly filled, and this calculation can't be relied on for which of its orbitals are filled.", "By Löwdin's projections, Cu's d orbitals hold 9.79 electrons, and dxy + dx²−y² − (dxz + dyz)/2 − dz² is −0.03, with z along the axis of Vzz. These counts move charge from anions to cations, so they compare only between sites with like neighbours, and to about 0.03 electron. A positive imbalance makes Vzz more positive, but uneven p orbitals, which aren't counted, often outweigh it.", "The remaining notes are on the crystal's structure and ground state.", "The ground state's band edges weren't searched for again with spin–orbit coupling, so its gap with that may be too wide."]}, "run_times": {"this_property": ["r²SCAN+rVV10 single point with electric field gradients (24 atoms, 72 k-points, spin-polarised): 27 min on 16 vCPUs (Intel Xeon).", "r²SCAN+rVV10 single point (24 atoms, 72 k-points, spin-polarised): 21 min on 16 vCPUs (Intel Xeon).", "Together these used 13 vCPU-hours."]}}